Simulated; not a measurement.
{"formula": "Mn4Cr3Se8", "space_group": "R-3m", "property": "Bader charges", "method": {"name": "r²SCAN, with Bader's analysis of the density", "program": "our DFT code", "known_error": "In our tests on over 100 crystals, our DFT code's and VASP's mean charges of an element differed by 0.01 e in the median, and by about 0.3 e at most, in perchlorates, where our DFT code's match a calculation with all the electrons."}, "notes": ["Sites are numbered by element in the order of the structure's list, and are given only where an element's atoms differ by 0.05 e or more.", "A Bader charge is not an oxidation state: in a salt it's usually smaller, and in an alloy it also counts how the atoms share the space.", "Our own script averages the atoms' charges, and gives any maximum of the density on a bond between two like atoms of a non-metal or metalloid to those atoms.", "Electrons between the atoms, as in an electride, count as an atom's unless the density has a maximum there.", "The remaining notes are on the crystal's structure and ground state.", "Without a U, r²SCAN can turn an insulating sulfide or selenide with moments into a metal, as r²SCAN did GaV₄S₈ in our tests, though most such metals had no gap in HSE06 either.", "r²SCAN can give a metal moments that are too large, or that the real one lacks, and can choose the wrong order.", "r²SCAN puts the magnetic metals Cr, Fe and Co too low in energy beside many of their compounds, so this crystal's energy above the hull may be too high."], "caution": "The crystal's structure or ground state is in some doubt; see the notes after the results.", "values": {"mean_charges_e": {"Mn": 1.12, "Cr": 1.24, "Se": -1.02}, "charges_of_unlike_sites_e": {"Mn1": 1.2, "Mn2": 1.11, "Mn3": 1.08, "Se1": -0.97, "Se2": -1.04}, "mean_basin_volumes_Å3": {"Mn": 13.9, "Cr": 11.3, "Se": 28.6}}, "structure": {"cell": {"a": 7.516, "c": 19.537}, "sites": [["Mn", "3a", 0, 0, 0], ["Mn", "3b", 0, 0, 0.5], ["Mn", "6c", 0, 0, 0.3591], ["Cr", "9d", 0.5, 0, 0.5], ["Se", "6c", 0, 0, 0.2334], ["Se", "18h", 0.1611, 0.8389, 0.0881]], "relaxed_in": "r²SCAN", "starting_structure": "a calculated one from the Alexandria database"}, "ground_state": {"method": "r²SCAN", "program": "our DFT code", "energy_above_hull_meV_per_atom": 76, "magnetic_order": "ferrimagnetic", "kind_of_order_is_decided_in_this_method": false}, "notes_on_the_results": {"notes": ["The remaining notes are on the crystal's structure and ground state.", "The magnetic order is undecided, since the lowest states are too close to rank with confidence.", "The Mn ions lie on a symmetry axis and, by a rough count from the net moment, may have their d level partly filled, and no run started from a Jahn–Teller distortion that alternates from ion to ion. So r²SCAN could have missed a gap that needs such a distortion, or an order of the orbitals or charges."]}, "run_times": {"this_property": ["Our DFT code, r²SCAN single point with Bader charges (15 atoms, 400 k-points, spin-polarised): 88 s on 16 vCPUs (Intel Xeon)."]}}